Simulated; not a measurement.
{"material": "amorphous SiO₂/largely crystalline HfO₂ with an oxide layer of 75% Ac and 25% Gd", "family": "dipole layers between amorphous silica and largely crystalline hafnia", "design": {"dopant": "Gd", "codopant": "Ac", "share": 75}, "added_cations_1e14_per_cm2": {"Ac": 5.44, "Gd": 1.81}, "method": "Learned potentials made this structure. NEP89 quenched the two films, and PET-MAD relaxed them, and then, with every mass set to 25 u, melted the middle of the stack at 5000 K, held it at 3200 K for 4.5 ps, cooled it to 1400 K in 9 ps and then to 100 K, and relaxed it. r²SCAN in VASP at 420 eV (PAW, Γ point, dipole correction) then relaxed it for up to 12 steps, towards 0.12 eV/Å. Atoms tagged 0 stayed where the potentials put them, and those tagged 2 moved as one body. A threshold shift is the vacuum step of a blank, which is the same stack with a layer of HfO₂, less this stack's. The learned potential is poor for open 4f shells, so it melted Y in place of Gd, and only the DFT relaxation tells the two apart. There Gd is trivalent, with its 4f electrons held in the core, so their levels are left out of the gap. Our DFT code has no PAW file of Eu, Gd or Yb with 4f in the core, so VASP calculated these cells. The undoped ones are our DFT code's.", "check_against_measurements": "This method missed its check: for six elements, differences between mean shifts were 0.32 V off, where 0.25 was allowed and predicting no change gives 0.44. That supports a large change's direction, and not its size. The other quantities are unchecked. No measured shift was compared for Ac. Measured with Gd alone, in other stacks: about −0.35 V from a cap of unknown dose, though +0.11 V without the gate's silicon overlayer (Caraveo-Frescas et al., Applied Physics Letters, 2012).", "limits": "There is no silicon channel, gate metal or fixed charge, and the layer was put at the interface by hand. The potentials have no explicit long-range electrostatics. PET-MAD's energies favour large dipoles more than r²SCAN's do, so it probably exaggerates differences between layers. The slab's free faces can set its gap. The melt's height is fixed by an assumed volume for each oxide, which the added thickness mostly repeats.", "note": "This is one small glass. Its step scatters from glass to glass by 0.6 to 1.2 V, depending on the layer, so only the mean of many is a prediction. A state's shares are of its weight inside VASP's PAW spheres, and another division would give other shares.", "zero_of_the_shifts": "The blank only adds HfO₂ to HfO₂, which should shift nothing, yet its vacuum step lies 0.26 ± 0.05 V from that of the stack with no layer, for an unknown cause. So the zero of these shifts is unsure by about that much, and those from the blank were mostly more negative than the measured ones.", "threshold_shift_of_all_cells_V": {"mean": -0.62, "standard_error": 0.065, "cells": 128, "mean_from_the_stack_with_no_layer": -0.355}, "r2SCAN": {"vacuum_step_hafnia_less_silica_eV": -1.526, "slab_gap_eV": 3.658, "highest_filled_state_shares": {"O": 0.92, "Si": 0.0, "Hf": 0.04, "Ac": 0.03, "Gd": 0.01}, "lowest_empty_state_shares": {"O": 0.16, "Si": 0.0, "Hf": 0.84, "Ac": 0.0, "Gd": 0.0}, "threshold_shift_V": 0.471, "largest_force_left_eV_per_angstrom": 0.098, "dopants": {"Ac": {"effective_coordination_number": 5.93, "oxygen_bond_angstrom": 2.571, "share_of_its_oxygens_on_Si": 0.56, "share_of_its_oxygens_on_Hf": 0.53}, "Gd": {"effective_coordination_number": 5.12, "oxygen_bond_angstrom": 2.28, "share_of_its_oxygens_on_Si": 0.73, "share_of_its_oxygens_on_Hf": 0.36}}, "Si_O_Si_bridges": 41, "oxygens_on_one_Si": 15, "O_O_bonds": 0}, "structure_from_the_learned_potentials": {"cell_angstrom": [10.5, 10.5, 30.0], "elements": "O Si O O O Si Si Si Si O O Si O O Si O O Si O O O Si O O O O O Si Si Si O O O O O Si O Si O Si O O O Si Si O O O Si Si O O Si O Si O O O O O O Si O O Si O O O O O O Si Hf O O Hf O Hf O Hf O O Hf O Hf O O O O O Hf Hf Hf O O Hf O O O Hf O Hf O Hf O O O O Hf Hf Hf Hf O Hf O O O Hf O O O O O Hf O Hf O O O O Hf O O O O Hf O O O O O Hf O O Ac O O Ac O Gd Ac Gd O Ac Ac Ac O O O O O O O O", "tags": "00010110100001111010110111100011010001011100000110011110100001100101011122221121112222111111222122112222111122111222211221212211111221112122221111111111111111111111", "positions_angstrom": [[9.705, 2.914, 5.498], [5.353, 4.503, 6.908], [2.316, 9.972, 6.022], [6.88, 3.192, 10.515], [0.91, 6.389, 7.838], [9.129, 6.4, 12.201], [7.483, 7.534, 16.218], [0.956, 6.766, 6.239], [1.495, 6.387, 11.97], [6.154, 0.969, 8.104], [7.594, 1.298, 5.936], [10.492, 2.656, 8.648], [0.578, 3.699, 7.552], [7.529, 8.804, 10.044], [8.286, 2.588, 13.965], [1.549, 7.086, 10.435], [4.162, 7.121, 14.127], [9.18, 1.547, 6.274], [5.555, 10.403, 10.409], [6.654, 5.392, 6.529], [8.401, 2.34, 12.365], [2.972, 8.165, 13.917], [1.204, 1.643, 9.026], [0.35, 9.945, 12.419], [3.086, 9.418, 12.873], [9.457, 3.702, 14.244], [8.415, 8.825, 16.012], [7.882, 5.614, 7.534], [3.874, 9.891, 6.559], [2.011, 6.292, 9.024], [2.667, 5.244, 12.114], [6.457, 6.192, 10.252], [5.508, 2.968, 6.391], [2.387, 4.811, 9.555], [10.183, 0.298, 5.925], [0.75, 9.684, 6.488], [4.953, 0.424, 5.856], [7.647, 7.187, 9.791], [9.308, 1.839, 7.873], [3.237, 4.323, 10.86], [1.71, 7.356, 13.208], [4.822, 4.448, 10.965], [0.666, 5.363, 5.416], [6.073, 1.426, 6.538], [3.725, 6.947, 6.721], [9.153, 5.271, 6.69], [5.13, 4.514, 8.53], [2.456, 2.91, 11.197], [8.274, 2.406, 10.76], [10.303, 4.247, 6.231], [4.221, 5.457, 6.264], [9.681, 2.956, 10.064], [2.442, 1.671, 10.115], [8.141, 0.788, 10.326], [6.245, 4.55, 9.762], [3.804, 10.355, 8.123], [0.258, 10.358, 15.603], [2.442, 7.147, 5.785], [4.506, 8.368, 6.484], [0.769, 9.697, 8.121], [0.193, 8.203, 6.022], [7.079, 10.131, 10.946], [8.196, 6.247, 17.033], [7.91, 7.113, 8.185], [4.909, 0.551, 9.073], [0.106, 5.584, 12.179], [7.689, 4.542, 8.756], [3.951, 1.79, 9.564], [3.37, 6.848, 8.318], [7.411, 9.945, 12.465], [9.057, 6.88, 10.568], [1.874, 10.472, 12.567], [0.879, 6.647, 24.146], [0.871, 2.645, 22.578], [0.879, 5.17, 22.762], [4.377, 1.393, 24.158], [2.324, 1.329, 20.324], [4.197, 7.609, 20.476], [2.629, 5.497, 24.578], [0.498, 2.196, 20.53], [2.552, 3.907, 20.956], [4.89, 6.187, 19.259], [6.126, 4.056, 23.052], [6.129, 0.245, 24.584], [0.875, 1.39, 24.158], [7.875, 10.424, 22.764], [9.158, 1.729, 19.842], [6.876, 0.513, 17.655], [2.736, 9.206, 20.917], [1.137, 9.261, 18.719], [6.488, 5.662, 18.201], [4.155, 2.501, 20.362], [7.877, 6.646, 24.148], [4.374, 7.894, 22.57], [0.877, 10.425, 22.756], [2.039, 3.495, 17.321], [2.626, 2.687, 24.532], [7.872, 2.646, 22.572], [4.094, 8.685, 18.77], [2.862, 10.446, 18.876], [6.13, 7.936, 24.526], [7.876, 1.395, 24.156], [4.378, 10.421, 22.769], [2.627, 4.055, 23.056], [9.823, 4.01, 20.954], [2.94, 2.33, 15.741], [6.051, 3.404, 20.733], [1.958, 5.427, 18.211], [6.127, 9.308, 23.054], [9.626, 9.311, 23.042], [6.051, 9.554, 18.67], [2.169, 0.384, 15.815], [4.82, 0.685, 19.63], [4.378, 6.641, 24.153], [2.621, 7.939, 24.523], [9.619, 2.691, 24.534], [7.873, 7.896, 22.563], [0.923, 8.282, 20.423], [3.868, 0.127, 17.063], [9.628, 5.501, 24.576], [4.376, 5.17, 22.763], [0.795, 3.372, 19.018], [9.627, 7.942, 24.513], [1.152, 5.178, 20.002], [4.374, 2.642, 22.573], [2.626, 9.307, 23.048], [7.651, 5.693, 19.951], [6.987, 3.35, 14.677], [7.537, 3.7, 18.153], [6.127, 8.597, 20.671], [8.229, 7.618, 20.446], [9.628, 0.247, 24.574], [6.127, 5.495, 24.576], [9.642, 9.092, 20.977], [6.19, 7.749, 17.294], [7.977, 3.448, 20.132], [2.622, 0.244, 24.577], [10.191, 6.695, 20.042], [7.876, 5.174, 22.761], [0.879, 7.896, 22.559], [6.124, 2.687, 24.527], [9.625, 4.058, 23.057], [2.351, 6.721, 20.532], [1.557, 1.128, 17.657], [5.366, 2.226, 16.749], [2.16, 0.335, 10.972], [1.972, 1.12, 13.689], [9.438, 0.05, 17.555], [9.309, 7.73, 13.028], [8.824, 4.25, 16.28], [1.374, 3.557, 14.086], [9.115, 9.675, 13.996], [6.965, 6.914, 14.851], [5.868, 5.4, 13.586], [10.254, 9.389, 10.096], [3.565, 6.709, 16.792], [7.907, 5.452, 12.511], [8.494, 1.227, 14.793], [0.267, 3.443, 16.394], [5.439, 4.921, 16.69], [2.601, 8.786, 15.368], [2.504, 4.862, 15.706], [3.838, 3.069, 18.468], [7.979, 8.806, 18.9]]}, "structure_after_r2SCAN": {"cell_angstrom": [10.5, 10.5, 30.0], "elements": "O Si O O O Si Si Si Si O O Si O O Si O O Si O O O Si O O O O O Si Si Si O O O O O Si O Si O Si O O O Si Si O O O Si Si O O Si O Si O O O O O O Si O O Si O O O O O O Si Hf O O Hf O Hf O Hf O O Hf O Hf O O O O O Hf Hf Hf O O Hf O O O Hf O Hf O Hf O O O O Hf Hf Hf Hf O Hf O O O Hf O O O O O Hf O Hf O O O O Hf O O O O Hf O O O O O Hf O O Ac O O Ac O Gd Ac Gd O Ac Ac Ac O O O O O O O O", "tags": "00010110100001111010110111100011010001011100000110011110100001100101011122221121112222111111222122112222111122111222211221212211111221112122221111111111111111111111", "positions_angstrom": [[9.705, 2.914, 5.498], [5.353, 4.503, 6.908], [2.316, 9.972, 6.022], [6.885, 3.116, 10.444], [0.91, 6.389, 7.838], [9.252, 6.363, 12.052], [7.681, 7.55, 16.086], [0.956, 6.766, 6.239], [1.569, 6.394, 11.97], [6.154, 0.969, 8.104], [7.594, 1.298, 5.936], [10.492, 2.656, 8.648], [0.578, 3.699, 7.552], [7.564, 8.715, 10.144], [8.384, 2.524, 13.897], [1.591, 7.094, 10.435], [4.257, 7.116, 14.056], [9.18, 1.547, 6.274], [5.57, 10.371, 10.383], [6.654, 5.392, 6.529], [8.39, 2.249, 12.31], [3.082, 8.162, 13.816], [1.204, 1.643, 9.026], [0.488, 10.058, 12.392], [3.21, 9.313, 12.675], [9.633, 3.556, 14.114], [8.688, 8.794, 15.95], [7.882, 5.614, 7.534], [3.874, 9.891, 6.559], [2.011, 6.292, 9.024], [2.769, 5.279, 12.076], [6.469, 6.144, 10.278], [5.508, 2.968, 6.391], [2.402, 4.811, 9.538], [10.183, 0.298, 5.925], [0.75, 9.684, 6.488], [4.953, 0.424, 5.856], [7.664, 7.124, 9.792], [9.308, 1.839, 7.873], [3.276, 4.322, 10.827], [1.764, 7.35, 13.221], [4.864, 4.385, 10.947], [0.666, 5.363, 5.416], [6.073, 1.426, 6.538], [3.725, 6.947, 6.721], [9.153, 5.271, 6.69], [5.13, 4.514, 8.53], [2.478, 2.918, 11.17], [8.274, 2.336, 10.71], [10.303, 4.247, 6.231], [4.221, 5.457, 6.264], [9.682, 2.941, 10.061], [2.471, 1.687, 10.068], [8.153, 0.719, 10.285], [6.251, 4.51, 9.764], [3.804, 10.355, 8.123], [0.452, 10.429, 15.446], [2.442, 7.147, 5.785], [4.506, 8.368, 6.484], [0.769, 9.697, 8.121], [0.193, 8.203, 6.022], [7.087, 10.089, 10.955], [8.359, 6.217, 16.842], [7.91, 7.113, 8.185], [4.909, 0.551, 9.073], [0.213, 5.537, 12.141], [7.689, 4.542, 8.756], [3.981, 1.832, 9.509], [3.37, 6.848, 8.318], [7.402, 9.959, 12.486], [9.123, 6.706, 10.403], [2.054, 10.455, 12.479], [1.116, 6.623, 23.98], [1.108, 2.62, 22.412], [1.116, 5.146, 22.596], [4.614, 1.369, 23.993], [2.569, 1.349, 20.188], [4.437, 7.604, 20.326], [2.866, 5.472, 24.412], [0.755, 2.233, 20.35], [2.771, 3.9, 20.816], [5.136, 6.19, 19.138], [6.364, 4.032, 22.886], [6.366, 0.22, 24.419], [1.113, 1.366, 23.992], [8.112, 10.399, 22.598], [9.418, 1.784, 19.678], [7.106, 0.468, 17.574], [2.962, 9.201, 20.782], [1.407, 9.219, 18.581], [6.681, 5.633, 18.033], [4.384, 2.502, 20.192], [8.115, 6.622, 23.983], [4.611, 7.869, 22.405], [1.114, 10.401, 22.591], [2.284, 3.552, 17.169], [2.863, 2.662, 24.367], [8.11, 2.622, 22.407], [4.33, 8.69, 18.65], [3.099, 10.455, 18.748], [6.367, 7.912, 24.36], [8.114, 1.37, 23.991], [4.615, 10.397, 22.604], [2.864, 4.03, 22.891], [10.064, 4.016, 20.81], [3.152, 2.335, 15.663], [6.287, 3.425, 20.623], [2.187, 5.465, 18.086], [6.364, 9.284, 22.888], [9.863, 9.286, 22.877], [6.294, 9.509, 18.551], [2.36, 0.404, 15.72], [5.033, 0.711, 19.471], [4.615, 6.616, 23.988], [2.858, 7.915, 24.358], [9.857, 2.666, 24.369], [8.11, 7.872, 22.398], [1.171, 8.269, 20.276], [4.069, 0.106, 16.934], [9.865, 5.477, 24.41], [4.614, 5.146, 22.597], [1.059, 3.417, 18.875], [9.865, 7.917, 24.348], [1.4, 5.197, 19.858], [4.611, 2.618, 22.407], [2.863, 9.283, 22.883], [7.901, 5.68, 19.785], [7.142, 3.35, 14.635], [7.695, 3.691, 18.035], [6.345, 8.61, 20.562], [8.494, 7.583, 20.295], [9.866, 0.222, 24.408], [6.365, 5.47, 24.411], [9.892, 9.069, 20.827], [6.406, 7.772, 17.178], [8.199, 3.482, 19.992], [2.86, 0.22, 24.411], [10.431, 6.689, 19.886], [8.114, 5.149, 22.595], [1.117, 7.871, 22.394], [6.361, 2.663, 24.362], [9.862, 4.034, 22.892], [2.594, 6.724, 20.399], [1.765, 1.098, 17.584], [5.604, 2.162, 16.595], [2.307, 0.327, 10.895], [2.302, 1.07, 13.612], [9.681, 0.039, 17.471], [9.52, 7.831, 12.616], [9.025, 4.184, 16.153], [1.56, 3.503, 13.962], [9.224, 9.668, 13.922], [7.144, 7.098, 14.664], [5.989, 5.429, 13.572], [10.293, 9.269, 10.164], [3.74, 6.789, 16.67], [8.064, 5.437, 12.498], [8.533, 1.185, 14.774], [0.492, 3.415, 16.29], [5.638, 5.008, 16.501], [2.756, 8.856, 15.24], [2.694, 4.863, 15.596], [4.071, 3.099, 18.33], [8.208, 8.751, 18.782]]}, "run_times": ["melt and quench of 2 cells with the learned potential PET-MAD, 64 runs (164 atoms): 2,941 to 5,178 s each on 4 vCPUs (AMD EPYC, Intel Xeon).", "r²SCAN relaxation in VASP, 128 runs (164 atoms): 1,108 to 4,688 s each on 16 vCPUs (AMD EPYC, Intel Xeon).", "HSE06 single point in VASP, 4 runs (164 atoms): 1,620 to 2,258 s each on 16 vCPUs (AMD EPYC, Intel Xeon)."]}